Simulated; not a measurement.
{"formula": "DyH2Br", "space_group": "R-3m", "property": "effective masses", "method": {"name": "r²SCAN+rVV10 without spin–orbit coupling or phonons, as the bare bands' conductivity masses, averaged over each edge's carriers at 300 K", "program": "Our DFT code and BoltzTraP2 26.3.1", "known_error": "We have no test with 4f electrons in the core, and in our tests against HSE06 with spin–orbit coupling, r²SCAN's mean masses were 8% off for the electrons of 12 semiconductors and 13% off for the holes of nine, which were mostly too light."}, "notes": ["A carrier's mass is the harmonic mean over directions.", "The distance to the next band is the least at one k-point, among the states within 0.1 eV of the edge.", "Real 4f levels, which are left out, can lie within the gap, and then take the place of a band edge.", "Coordinates of k are in the reciprocal axes of the conventional cell.", "The remaining notes are on the crystal's structure and ground state.", "Dy is calculated as trivalent, with its 4f electrons held in the core, so their moment and levels are left out. Its PAW file is pslibrary's, regenerated with an added f projector that was set by agreement with VASP.", "The gap in r²SCAN+rVV10 is typically 20 to 30% too narrow, by our tests."], "values": {"electron_mass_mₑ": 0.8, "electron_masses_by_direction_mₑ": {"in the ab plane": 0.73, "along c": 0.98}, "electron_density_of_states_mass_mₑ": 2.6, "effective_density_of_conduction_states_at_300_K_per_cm3": 1.1e+20, "conduction_bottom_at": "near k = (0.1, 0.1, 0)", "distance_to_the_next_conduction_band_eV": 0.4, "hole_mass_mₑ": 0.27, "hole_masses_by_direction_mₑ": {"in the ab plane": 0.18, "along c": 46}, "hole_density_of_states_mass_mₑ": 0.65, "effective_density_of_valence_states_at_300_K_per_cm3": 1.3e+19, "valence_top_at": "Γ", "distance_to_the_next_valence_band_eV": 1.67}, "structure": {"cell": {"a": 3.729, "c": 30.749}, "sites": [["Dy", "6c", 0, 0, 0.1149], ["H", "6c", 0, 0, 0.1866], ["H", "6c", 0, 0, 0.4546], ["Br", "6c", 0, 0, 0.2813]], "relaxed_in": "r²SCAN+rVV10", "starting_structure": "a calculated one, made by putting other elements into a structure from the Materials Project or the Crystallography Open Database and relaxing it with the learned potential PET-OMat"}, "ground_state": {"method": "r²SCAN+rVV10", "program": "our DFT code", "energy_above_hull_meV_per_atom": 0, "magnetic_order_without_4f_moments": "none"}, "run_times": {"this_property": ["Our DFT code, r²SCAN+rVV10 single point with band energies, 2 runs (8 atoms, 100 k-points): 7 s (bands at 1 k-point) and 9 s (bands at 49 k-points) on 4 vCPUs (Intel Xeon).", "Our DFT code, r²SCAN+rVV10 single point with band energies, 5 runs (8 atoms, 100 k-points): from 3 s (bands at 217 k-points) to 10 s (bands at 320 k-points) on 16 vCPUs, summing to 34 s.", "BoltzTraP2, band interpolation and Boltzmann transport (8 atoms, 5 bands, 738 irreducible k-points): 31 s on 4 vCPUs (Intel Xeon).", "Together these used 12 vCPU-minutes."]}}